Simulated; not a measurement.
{"series": "Ions by the loss of OEt from AlMeₙ(OEt), in the gas", "what_changes": "the number of Me ligands, n", "about": "These values are gathered from the members' own records, and the series may have further members that aren't given here. A pair of members is compared in the methods that have both. The methods disagree on it if two put it in opposite orders, each by more than any stated margin, and it's otherwise too close to tell if one is within that margin. Signs are counted likewise. A percentage is null where the mean size is within the margin. Agreement between methods doesn't show that they're right.", "quantities": [{"quantity": "the threshold at 0 K of dissociative attachment, with the electron on what is lost, in eV", "methods_and_checks": ["A threshold is the least energy that an electron has to bring for the parts at rest, with no barrier or resonance calculated, and a negative one means that the step gives out energy. Single points in PySCF, in a triple-zeta basis with diffuse functions (quadruple zeta for CCSD(T)), on ωB97X-D3(BJ) structures, with a shared spin–orbit shift and, unless the value is vertical, zero-point energy. A member may never have been made. Each ion has the lowest form that any start reached. Other isomers weren't searched for, and may lie lower. Thresholds of attachment aren't checked against measurements."], "members": [{"member": "e⁻ + Al(OEt) → Al + OEt⁻", "ωB97M-V": 3.49, "PBE0-D3(BJ)": 3.3, "r²SCAN-D4": 3.28, "B2GP-PLYP-D3(BJ)": 3.43, "CCSD(T)": 3.42}, {"member": "e⁻ + AlMe(OEt) → AlMe + OEt⁻", "ωB97M-V": 1.61, "PBE0-D3(BJ)": 1.83, "r²SCAN-D4": 1.96, "B2GP-PLYP-D3(BJ)": 1.81, "CCSD(T)": 1.71}, {"member": "e⁻ + AlMe2(OEt) → AlMe2 + OEt⁻", "ωB97M-V": 3.47, "PBE0-D3(BJ)": 3.22, "r²SCAN-D4": 3.19, "B2GP-PLYP-D3(BJ)": 3.39, "CCSD(T)": 3.43}], "agreement": {"margin": 0.05, "all methods": {"on_each_member's_sign": {"agree": 3, "disagree": 0}, "on_each_pair's_order": {"agree": 2, "disagree": 0, "too_close_to_tell": 1}}, "PBE0-D3(BJ) against ωB97M-V": {"on_each_member's_sign": {"agree": 3, "disagree": 0}, "on_each_pair's_order": {"agree": 2, "disagree": 0, "too_close_to_tell": 1}, "mean_difference": -0.0733, "mean_absolute_difference_as_percent_of_the_mean_size": 7.7, "mean_absolute_difference_in_changes_between_members_as_percent_of_their_mean_size": 25.0}, "r²SCAN-D4 against ωB97M-V": {"on_each_member's_sign": {"agree": 3, "disagree": 0}, "on_each_pair's_order": {"agree": 2, "disagree": 0, "too_close_to_tell": 1}, "mean_difference": -0.0467, "mean_absolute_difference_as_percent_of_the_mean_size": 9.8, "mean_absolute_difference_in_changes_between_members_as_percent_of_their_mean_size": 33.5}, "B2GP-PLYP-D3(BJ) against ωB97M-V": {"on_each_member's_sign": {"agree": 3, "disagree": 0}, "on_each_pair's_order": {"agree": 2, "disagree": 0, "too_close_to_tell": 1}, "mean_difference": 0.02, "mean_absolute_difference_as_percent_of_the_mean_size": 4.0, "mean_absolute_difference_in_changes_between_members_as_percent_of_their_mean_size": 14.9}, "CCSD(T) against ωB97M-V": {"on_each_member's_sign": {"agree": 3, "disagree": 0}, "on_each_pair's_order": {"agree": 2, "disagree": 0, "too_close_to_tell": 1}, "mean_difference": -0.00333, "mean_absolute_difference_as_percent_of_the_mean_size": 2.5, "mean_absolute_difference_in_changes_between_members_as_percent_of_their_mean_size": 9.0}}}, {"quantity": "the threshold at 0 K of dissociative ionisation, in eV", "methods_and_checks": ["A threshold is the least energy that an electron has to bring for the parts at rest, with no barrier or resonance calculated, and a negative one means that the step gives out energy. Single points in PySCF, in a triple-zeta basis with diffuse functions (quadruple zeta for CCSD(T)), on ωB97X-D3(BJ) structures, with a shared spin–orbit shift and, unless the value is vertical, zero-point energy. A member may never have been made. Each ion has the lowest form that any start reached. Other isomers weren't searched for, and may lie lower. The check that follows covers only the members that are marked as within it. On 16 measured thresholds of dissociative ionisation (of halomethanes, three hydrides and three carbonyls), ωB97M-V is off by a mean of 0.25 eV (2.1%), which passes the limit of 3% that was set beforehand, as do its trends."], "members": [{"member": "e⁻ + Al(OEt) → Al⁺ + OEt + 2 e⁻", "note": "OEt keeps 1 imaginary mode, of up to 64i cm⁻¹, which pushing the atoms that way didn't remove.", "ωB97M-V": 10.7, "PBE0-D3(BJ)": 10.85, "r²SCAN-D4": 10.93, "B2GP-PLYP-D3(BJ)": 10.92, "CCSD(T)": 11.04}, {"member": "e⁻ + AlMe(OEt) → AlMe⁺ + OEt + 2 e⁻", "note": "OEt keeps 1 imaginary mode, of up to 64i cm⁻¹, which pushing the atoms that way didn't remove.", "ωB97M-V": 10.89, "PBE0-D3(BJ)": 10.93, "r²SCAN-D4": 11.01, "B2GP-PLYP-D3(BJ)": 11.09, "CCSD(T)": 11.22}, {"member": "e⁻ + AlMe2(OEt) → AlMe2⁺ + OEt + 2 e⁻", "note": "OEt keeps 1 imaginary mode, of up to 64i cm⁻¹, which pushing the atoms that way didn't remove.", "ωB97M-V": 11.01, "PBE0-D3(BJ)": 10.88, "r²SCAN-D4": 10.95, "B2GP-PLYP-D3(BJ)": 11.1, "CCSD(T)": 11.25}], "agreement": {"margin": 0.05, "all methods": {"on_each_member's_sign": {"agree": 3, "disagree": 0}, "on_each_pair's_order": {"agree": 1, "disagree": 1, "too_close_to_tell": 1}}, "PBE0-D3(BJ) against ωB97M-V": {"on_each_member's_sign": {"agree": 3, "disagree": 0}, "on_each_pair's_order": {"agree": 1, "disagree": 0, "too_close_to_tell": 2}, "mean_difference": 0.02, "mean_absolute_difference_as_percent_of_the_mean_size": 1.0, "mean_absolute_difference_in_changes_between_members_as_percent_of_their_mean_size": 90.3}, "r²SCAN-D4 against ωB97M-V": {"on_each_member's_sign": {"agree": 3, "disagree": 0}, "on_each_pair's_order": {"agree": 1, "disagree": 1, "too_close_to_tell": 1}, "mean_difference": 0.0967, "mean_absolute_difference_as_percent_of_the_mean_size": 1.3, "mean_absolute_difference_in_changes_between_members_as_percent_of_their_mean_size": 93.5}, "B2GP-PLYP-D3(BJ) against ωB97M-V": {"on_each_member's_sign": {"agree": 3, "disagree": 0}, "on_each_pair's_order": {"agree": 2, "disagree": 0, "too_close_to_tell": 1}, "mean_difference": 0.17, "mean_absolute_difference_as_percent_of_the_mean_size": 1.6, "mean_absolute_difference_in_changes_between_members_as_percent_of_their_mean_size": 41.9}, "CCSD(T) against ωB97M-V": {"on_each_member's_sign": {"agree": 3, "disagree": 0}, "on_each_pair's_order": {"agree": 2, "disagree": 0, "too_close_to_tell": 1}, "mean_difference": 0.303, "mean_absolute_difference_as_percent_of_the_mean_size": 2.8, "mean_absolute_difference_in_changes_between_members_as_percent_of_their_mean_size": 32.3}}}, {"quantity": "the threshold at 0 K of dissociative attachment, with the electron on what remains, in eV", "methods_and_checks": ["A threshold is the least energy that an electron has to bring for the parts at rest, with no barrier or resonance calculated, and a negative one means that the step gives out energy. Single points in PySCF, in a triple-zeta basis with diffuse functions (quadruple zeta for CCSD(T)), on ωB97X-D3(BJ) structures, with a shared spin–orbit shift and, unless the value is vertical, zero-point energy. A member may never have been made. Each ion has the lowest form that any start reached. Other isomers weren't searched for, and may lie lower. Thresholds of attachment aren't checked against measurements."], "members": [{"member": "e⁻ + Al(OEt) → Al⁻ + OEt", "note": "OEt keeps 1 imaginary mode, of up to 64i cm⁻¹, which pushing the atoms that way didn't remove.", "ωB97M-V": 4.72, "PBE0-D3(BJ)": 4.26, "r²SCAN-D4": 4.19, "B2GP-PLYP-D3(BJ)": 4.73, "CCSD(T)": 4.64}, {"member": "e⁻ + AlMe2(OEt) → AlMe2⁻ + OEt", "note": "OEt keeps 1 imaginary mode, of up to 64i cm⁻¹, which pushing the atoms that way didn't remove.", "ωB97M-V": 4.09, "PBE0-D3(BJ)": 3.91, "r²SCAN-D4": 3.97, "B2GP-PLYP-D3(BJ)": 4.2, "CCSD(T)": 4.1}], "agreement": {"margin": 0.05, "all methods": {"on_each_member's_sign": {"agree": 2, "disagree": 0}, "on_each_pair's_order": {"agree": 1, "disagree": 0}}, "PBE0-D3(BJ) against ωB97M-V": {"on_each_member's_sign": {"agree": 2, "disagree": 0}, "on_each_pair's_order": {"agree": 1, "disagree": 0}, "mean_difference": -0.32, "mean_absolute_difference_as_percent_of_the_mean_size": 7.3, "mean_absolute_difference_in_changes_between_members_as_percent_of_their_mean_size": 44.4}, "r²SCAN-D4 against ωB97M-V": {"on_each_member's_sign": {"agree": 2, "disagree": 0}, "on_each_pair's_order": {"agree": 1, "disagree": 0}, "mean_difference": -0.325, "mean_absolute_difference_as_percent_of_the_mean_size": 7.4, "mean_absolute_difference_in_changes_between_members_as_percent_of_their_mean_size": 65.1}, "B2GP-PLYP-D3(BJ) against ωB97M-V": {"on_each_member's_sign": {"agree": 2, "disagree": 0}, "on_each_pair's_order": {"agree": 1, "disagree": 0}, "mean_difference": 0.06, "mean_absolute_difference_as_percent_of_the_mean_size": 1.4, "mean_absolute_difference_in_changes_between_members_as_percent_of_their_mean_size": 15.9}, "CCSD(T) against ωB97M-V": {"on_each_member's_sign": {"agree": 2, "disagree": 0}, "on_each_pair's_order": {"agree": 1, "disagree": 0}, "mean_difference": -0.035, "mean_absolute_difference_as_percent_of_the_mean_size": 1.0, "mean_absolute_difference_in_changes_between_members_as_percent_of_their_mean_size": 14.3}}}]}